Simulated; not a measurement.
{"formula": "Pt4AgB", "space_group": "C2/c", "property": "relaxed structure and formation energy", "method": {"name": "r²SCAN", "program": "our DFT code", "known_error": "On alloys and other crystals with few anions or none in our tests, it missed measured formation enthalpies by 0.05 eV per atom and volumes by 1.5% on average. Its competing phases and elements may have used any of our builds. Put on one zero, their energies agreed within 0.13 meV per atom in nine of ten, but about one magnetic run in fifty ended in another state."}, "notes": ["A learned potential took the relaxation's first steps, and DFT finished it. No distortion of lower symmetry was looked for, except any that an order of spins or orbitals brings, so the crystal may be unstable against one.", "The values with spin–orbit coupling rest on a further run, with no atom moved. All the others leave it out. In our tests on six compounds, our DFT code and VASP differed by 0.01 eV per atom on average in the coupling's effect on the formation energy.", "The hull is built from a list of measured and predicted phases of these elements, in the same method. Most of those were relaxed by a learned potential and then loosely by DFT, which in a few left the potential's cell as it was.", "In our tests the cohesive energies of 22 transition metals missed by 0.4 eV per atom on average, and a compound carries its elements' errors in proportion.", "The states at the Fermi level are averaged over about 0.1 eV.", "A label such as Pt1 counts that element's sites, in the structure's order.", "The formation energy is relative to fcc Pt, fcc Ag and α-rhombohedral B.", "Our list of phases has no other structure of this formula, so none was compared."], "structure": {"cell": {"a": 12.866, "b": 4.984, "c": 5.709, "beta": 107.41}, "sites": [["Pt", "8f", 0.0945, 0.0719, 0.9397], ["Pt", "8f", 0.197, 0.4008, 0.6421], ["Ag", "4e", 0, 0.4226, 0.25], ["B", "4c", 0.25, 0.25, 0]], "relaxed_in": "r²SCAN", "before_relaxation": {"source": "a calculated one from the Alexandria database", "space_group": "C2/c", "cell": {"a": 12.996, "b": 5.041, "c": 5.737, "beta": 107.38}, "sites": [["Pt", "8f", 0.0948, 0.0733, 0.9402], ["Pt", "8f", 0.1973, 0.4004, 0.6411], ["Ag", "4e", 0, 0.4212, 0.25], ["B", "4c", 0.25, 0.25, 0]]}}, "values": {"formation_energy_eV_per_atom": -0.142, "energy_above_hull_meV_per_atom": 73, "cohesive_energy_eV_per_atom": 5.44, "band_gap_eV": 0.0, "states_at_fermi_level_per_eV_per_atom": 0.36, "unenhanced_sommerfeld_coefficient_mJ_per_K2_per_mol_of_atoms": 0.85, "density_g_per_cm3": 17.09, "volume_Å3_per_atom": 14.56, "magnetic_order": "none", "formation_energy_with_spin_orbit_eV_per_atom": -0.112, "band_gap_with_spin_orbit_eV": 0.0, "states_at_fermi_level_with_spin_orbit_per_eV_per_atom": 0.39, "dimensions_of_bonding": 3, "is_polar": false, "nearest_neighbours_Å": {"Pt–B": 2.09, "Pt–Ag": 2.82}, "neighbours": {"Pt1": "1 B at 2.12 Å, 9 Pt at 2.73 to 3.01 Å and 3 Ag (1 at 2.82, 1 at 2.87 and 1 at 2.99 Å)", "Pt2": "2 B at 2.09 and 2.12 Å (128° apart), 10 Pt at 2.78 to 3.02 Å and 2 Ag at 2.84 and 2.92 Å", "Ag": "10 Pt at 2.82 to 2.99 Å and 2 Ag at 2.96 Å [anticuboctahedron]", "B": "6 Pt (2 at 2.09 and 4 at 2.12 Å) [BPt₆ octahedron]"}, "lowest_mixture_of_other_formulas": [{"formula": "Pt3AgB", "space_group": "C2/m", "share_of_atoms": 0.833, "formation_energy_eV_per_atom": -0.258, "structure_is_from": "OQMD"}, {"formula": "Pt", "share_of_atoms": 0.167}], "energy_above_that_mixture_meV_per_atom": 73}, "notes_on_the_results": {"notes": ["No lower state came from starting with parallel spins."]}, "run_times": {"relaxation_and_ground_state": ["The learned potential PET-MAD, first guess at the structure, which DFT may not use (12 atoms): 11 s on 4 vCPUs (Intel Xeon).", "Our DFT code, r²SCAN single point, 2 runs (12 atoms): 26 s (60 k-points, spin-polarised) and 50 s (200 k-points, light settings) on 4 vCPUs (Intel Xeon).", "Our DFT code, r²SCAN single point, 3 runs (12 atoms): from 7 s (200 k-points, spin-polarised, light settings) to 15 s (540 k-points) on 16 vCPUs, summing to 32 s.", "Our DFT code, r²SCAN relaxation (12 atoms, 243 k-points, 6 steps): 9 s on 16 vCPUs (AMD EPYC).", "Our DFT code, r²SCAN single point with band energies (12 atoms, 240 k-points, bands at 372 k-points): 15 s on 16 vCPUs (AMD EPYC).", "Our DFT code, r²SCAN single point with density of states (12 atoms, 135 k-points, 1,080-point k-mesh for the density of states): 7 s on 16 vCPUs (AMD EPYC).", "Our DFT code, r²SCAN+SOC single point with density of states (12 atoms, 135 k-points, 1,080-point k-mesh for the density of states): 59 s on 16 vCPUs (Intel Xeon).", "Together these used 38 vCPU-minutes."]}}